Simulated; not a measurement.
{"formula": "Pb2ZrTiO6", "space_group": "R3m", "property": "a dopant's or impurity's charge states, levels and formation energy", "of": {"defect": "As on Zr's site"}, "series": ["Guests on Zr's site in Pb2ZrTiO6 (R3m)", "As on Zr's site in different crystals"], "results": {"r²SCAN": {"method": {"name": "r²SCAN supercell at one k-point, searched from several starting structures in PBEsol, corrected for its size, and set against HSE06's band edges, with the energies of the states that are stable or nearly so from a larger supercell of 130 atoms", "program": "VASP 6.6.1 for the supercells and the alignment of the band edges, and our DFT code for the host's permittivities, gap in HSE06 and competing phases, with our own scripts for the search, the relaxations and the size correction", "known_error": "As it's run here, 16 levels of single donors were 0.12 eV from measured ones on average, or 39% of their mean depth. It gave no value for 4 more, which may be the harder ones. The tests of the method as it's run here weren't blind: the calculation, and our rules for which values count, were refined after results on those cases had been seen, though nothing was fitted to them. With earlier builds and no larger supercell, a blind test missed our pass mark on 20 donors, whose depths were 0.15 eV from measured ones on average (75% of the mean depth). Formation energies were checked only for 8 interstitial 3d metals in Si, and were 0.43 eV (16%) from measured ones on average, and mostly too low.", "formation_energies": "They are VASP's, all lowered by 0.05 eV, which is our DFT code's difference from it on single points at a charge of +1, each with its own elements. That is because VASP's PAW files here are lighter."}, "values": {"host_band_gap_in_HSE06_eV": 3.88, "stable_charges": [1, -1], "transition_levels": [{"charges": "+1/-1", "above_valence_band_eV": 2.12, "below_conduction_band_eV": 1.76}], "formation_energy_with_fermi_level_at_valence_band_top_eV": {"+1": -1.05, "0": 1.44, "-1": 3.18}, "formation_energy_with_fermi_level_in_mid_gap_eV": 0.89, "growth_for_these_energies": {"favours_the_defect": "most", "chemical_potentials_from_elements_at_0_K_eV": {"As": -0.15, "Zr": -6.65}, "in_equilibrium_with": ["the phases into which the crystal would decompose, in its place", "solid PbO from the Materials Project", "solid Pb₂As₂O₅ from the Materials Project", "solid Pb₈O₅(AsO₄)₂ from the Materials Project", "solid ZrO₂ from the Materials Project"]}, "capture_of_a_carrier": {"charge_before": 0, "captures": "electron", "zero_phonon_line_eV": 2.14, "relaxation_energy_eV": 1.03, "mean_phonon_energy_meV": 73, "huang_rhys_factor": null, "classical_barrier_to_nonradiative_capture_eV": 0.3, "emission_peak_if_radiative_eV": 1.11, "emission_width_at_300_K_eV": 0.68}}, "bader_charges": {"method": "Bader's partition of r²SCAN's density in our DFT code, on VASP's structures and spins, in units of e. They are usually much smaller than formal charges.", "by_the_cell's_charge": {"+1": {"guest": 2.81, "atom_that_it_replaces": 2.64, "nearest_neighbours": [{"element": "O", "count": 6, "mean_charge": -1.26, "in_the_perfect_crystal": -1.3}]}, "−1": {"guest": 1.82, "atom_that_it_replaces": 2.64, "nearest_neighbours": [{"element": "O", "count": 3, "mean_charge": -1.3, "in_the_perfect_crystal": -1.31}]}}}, "second_code": {"method": "Our DFT code repeated the stable states in r²SCAN as single points on VASP's structures and spins, with its own PAW files and its own energies of the elements. It then searched each for a lower electronic state, with the spin free and the atoms held. The structures, the band edges, any change in a larger supercell and any hydrogen-like estimate are taken from the first calculation, so those aren't checked.", "levels_above_valence_band": {"(+1/−1)": {"VASP_eV": 2.12, "dft_eV": 2.09, "difference_as_percent_of_the_gap": -0.6}}, "formation_energy_from_the_elements_in_mid_gap": {"VASP_eV": 7.44, "dft_eV": 7.39, "difference_as_percent": -0.7}, "search_by_charge": {"+1": "It found no state more than 0.05 eV lower.", "−1": "It found no state more than 0.05 eV lower."}}}, "HSE06": {"method": {"name": "HSE06 supercell at one k-point, with the atoms relaxed from where r²SCAN left them after a search in PBEsol, and corrected for its size, with r²SCAN's changes of energy in a larger supercell of 130 atoms", "program": "Our DFT code, after the semilocal runs in VASP 6.6.1, with our own scripts for the search, the relaxations and the size correction", "known_error": "As it's run here, 19 levels of single donors were 0.10 eV from measured ones on average, or 32% of their mean depth. It gave no value for 1 more, which may be the harder ones. The tests of the method as it's run here weren't blind: the calculation, and our rules for which values count, were refined after results on those cases had been seen, though nothing was fitted to them. With an earlier build of VASP, no larger supercell and the atoms held, a blind test missed our pass mark on 20 donors, whose depths were 0.13 eV from measured ones on average (59% of the mean depth)."}, "values": {"host_band_gap_eV": 3.92, "stable_charges": [1, -1], "transition_levels": [{"charges": "+1/-1", "above_valence_band_eV": 2.07, "below_conduction_band_eV": 1.85}]}}, "DD-RSH-CAM": {"method": {"name": "DD-RSH-CAM supercell at one k-point, with the atoms relaxed from where r²SCAN left them after a search in PBEsol, and corrected for its size, with r²SCAN's changes of energy in a larger supercell of 130 atoms", "program": "Our DFT code, after the semilocal runs in VASP 6.6.1, with our own scripts for the search, the relaxations and the size correction", "known_error": "As it's run here, 20 levels of single donors were 0.15 eV from measured ones on average, or 50% of their mean depth, and mostly too deep. The tests of the method as it's run here weren't blind: the calculation, and our rules for which values count, were refined after results on those cases had been seen, though nothing was fitted to them. With an earlier build of VASP, no larger supercell and the atoms held, a blind test missed our pass mark on 17 donors, whose depths were 0.19 eV from measured ones on average (79% of the mean depth)."}, "values": {"host_band_gap_eV": 4.42, "stable_charges": [1, -1], "transition_levels": [{"charges": "+1/-1", "above_valence_band_eV": 2.29, "below_conduction_band_eV": 2.12}]}}}, "agreement": "The functionals r²SCAN, HSE06 and DD-RSH-CAM agree that this defect can turn positive (a donor level) or negative (an acceptor level), and that it is stable at a charge of +1 and −1. A level counts here however deep it is, and needn't dope the crystal. The one level that can be compared is (+1/−1): r²SCAN, HSE06 and DD-RSH-CAM put it 55%, 53% and 52% of the way up their gaps, and differ by 3% of the gap. These results aren't independent: the hybrids start from r²SCAN's structures and spins, or from each other's, and try no other charge, and r²SCAN takes HSE06's band edges.", "formation_energy_from_the_elements_in_mid_gap": {"about": "The guest comes from its element at 0 K, and any atom that it replaces returns to its own, so no compound limits their chemical potentials. The Fermi level is in the middle of HSE06's gap, and each method has its own lowest charge there. The elements have r²SCAN's structures and magnetic orders in each method, but for weak moments and moves worth under 0.05 eV, and any change that r²SCAN found in a larger supercell is added in each. Unless it's noted otherwise, the r²SCAN and rev-vdW-DF2 values are VASP's, shifted by our DFT code's difference from it on single points in r²SCAN. The HSE06 value comes from the same code and supercells as its levels, with no dispersion forces. The rev-vdW-DF2 value comes from single points in VASP on r²SCAN's structures and spins, at each charge within 0.5 eV of the lowest in r²SCAN. HSE06's and rev-vdW-DF2's formation energies haven't been checked against measurements. HSE06's value rests on elemental Zr, and a hybrid is poorly suited to a metal with partly filled d bands.", "r²SCAN": {"program": "VASP, shifted towards our DFT code", "charge": 1, "energy_eV": 7.39}, "HSE06": {"program": "our DFT code", "charge": 1, "energy_eV": 7.31, "by_charge_with_fermi_level_at_valence_band_top_eV": {"+1": 5.36, "−1": 9.49}}, "rev-vdW-DF2": {"program": "VASP, shifted towards our DFT code", "charge": 1, "energy_eV": 7.1}, "agreement": {"on_the_sign": "they agree", "spread_eV": 0.29, "spread_as_percent_of_the_mean_size": 4}}, "explaining_quantities": {"about": "These are for the first supercell, and the charges that came out stable, except those whose energy is only an estimate. Each functional relaxes from the last one's structure, and stops once it's predicted to gain under 8 meV more (16 in r²SCAN, after its first step), so distances may be a few hundredths of an Å off its own minimum, or still the last one's. One k-point can split bonds that should be equal, by as much as 6% for a soft centre in a narrow gap, and so a splitting of that size doesn't show a real distortion. A guest's move off its site may be false too. Orbitals are Kohn–Sham ones at the supercell's one k-point, which misses the band edges, and count from that functional's own valence-band top with no correction for the cell's charge, so they aren't transition levels. The nearest atoms needn't all be bonded.", "host_band_edges_on_r²SCAN's_structure_with_the_mean_potentials_aligned": {"r²SCAN": {"valence_band_top_eV": 0.0, "conduction_band_bottom_eV": 2.99}, "HSE06": {"valence_band_top_eV": -0.43, "conduction_band_bottom_eV": 3.45}}, "host_static_permittivity_in_r²SCAN_principal_values": [30.0, 177.4, 177.4], "r²SCAN": {"moments_and_shares": "within VASP's atomic spheres", "nearest_atoms_of_the_replaced_atom_Å": {"O": [2.02, 2.02, 2.02, 2.19, 2.19, 2.2]}, "by_charge": {"+1": {"nearest_atoms_Å": {"O": [1.8, 1.81, 1.82, 1.86, 1.96, 1.98]}, "guest_off_its_site_Å": 0.22, "largest_move_of_a_host_atom_Å": 0.36, "the_cell's_moment_μB": 0, "highest_filled_orbital": {"eV": -0.12, "percent_on_the_guest": 0}, "lowest_empty_orbital": {"eV": 3.12, "percent_on_the_guest": 2}}, "-1": {"nearest_atoms_Å": {"O": [1.79, 1.81, 1.86, 2.56, 2.56, 2.6]}, "guest_off_its_site_Å": 0.32, "largest_move_of_a_host_atom_Å": 0.36, "the_cell's_moment_μB": 0, "highest_filled_orbital": {"eV": 0.83, "percent_on_the_guest": 28}, "lowest_empty_orbital": {"eV": 3.21, "percent_on_the_guest": 0}}}}, "HSE06": {"moments_and_shares": "Hirshfeld's and Voronoi's, in our DFT code", "nearest_atoms_of_the_replaced_atom_Å": {"O": [2.0, 2.01, 2.01, 2.21, 2.21, 2.22]}, "by_charge": {"+1": {"nearest_atoms_Å": {"O": [1.78, 1.79, 1.8, 1.85, 1.98, 1.99]}, "guest_off_its_site_Å": 0.26, "largest_move_of_a_host_atom_Å": 0.39, "the_cell's_moment_μB": 0, "highest_filled_orbital": {"eV": -0.12, "percent_on_the_guest": 0}, "lowest_empty_orbital": {"eV": 4.13, "percent_on_the_guest": 2}}, "-1": {"nearest_atoms_Å": {"O": [1.79, 1.81, 1.84, 2.6, 2.63, 2.65]}, "guest_off_its_site_Å": 0.33, "largest_move_of_a_host_atom_Å": 0.35, "the_cell's_moment_μB": 0, "highest_filled_orbital": {"eV": 0.68, "percent_on_the_guest": 31}, "lowest_empty_orbital": {"eV": 4.21, "percent_on_the_guest": 0}}}}, "DD-RSH-CAM": {"moments_and_shares": "Hirshfeld's and Voronoi's, in our DFT code", "nearest_atoms_of_the_replaced_atom_Å": {"O": [2.0, 2.0, 2.01, 2.22, 2.22, 2.23]}, "by_charge": {"+1": {"nearest_atoms_Å": {"O": [1.77, 1.77, 1.78, 1.82, 1.99, 2.01]}, "guest_off_its_site_Å": 0.28, "largest_move_of_a_host_atom_Å": 0.42, "the_cell's_moment_μB": 0, "highest_filled_orbital": {"eV": -0.11, "percent_on_the_guest": 0}, "lowest_empty_orbital": {"eV": 4.79, "percent_on_the_guest": 3}}, "-1": {"nearest_atoms_Å": {"O": [1.77, 1.78, 1.81, 2.63, 2.68, 2.69]}, "guest_off_its_site_Å": 0.36, "largest_move_of_a_host_atom_Å": 0.37, "the_cell's_moment_μB": 0, "highest_filled_orbital": {"eV": 0.72, "percent_on_the_guest": 35}, "lowest_empty_orbital": {"eV": 4.87, "percent_on_the_guest": 0}}}}}, "structure": {"host": {"relaxed_in": "r²SCAN", "relaxed_by": "our DFT code", "cell": {"a": 5.734, "c": 14.243}, "sites": [["Pb", "3a", 0, 0, 0], ["Pb", "3a", 0, 0, 0.4975], ["Zr", "3a", 0, 0, 0.7297], ["Ti", "3a", 0, 0, 0.2297], ["O", "9b", 0.1667, 0.8333, 0.2936], ["O", "9b", 0.1768, 0.8232, 0.7988]], "starting_structure": "a calculated one from the Materials Project"}, "defect_in_r²SCAN": {"supercell_vectors_Å": [[5.734, -6.621, -4.748], [-2.867, 8.276, -4.748], [5.734, 6.621, 4.748]], "the_16_nearest_atoms_from_the_guest_by_charge_Å": {"+1": [["O", 0.01, 1.52, 0.96], ["O", -1.31, -0.77, 0.98], ["O", 1.34, -0.74, 0.98], ["O", 0.03, -1.43, -1.18], ["O", -1.36, 0.8, -1.17], ["O", 1.35, 0.83, -1.18], ["Pb", 0.03, -0.16, -3.22], ["Pb", -2.8, -1.55, -0.74], ["Pb", 0.01, 3.2, -0.75], ["Pb", 2.77, -1.66, -0.76], ["Pb", 2.59, 1.49, 1.54], ["Pb", -0.02, -3.01, 1.55], ["Pb", -2.67, 1.55, 1.58], ["Ti", 2.87, 1.62, -2.16], ["Ti", -2.83, 1.7, -2.15], ["Pb", -0.02, 0.07, 4.0]], "-1": [["O", -0.07, 1.57, 0.85], ["O", -1.47, -0.77, 0.75], ["O", 1.32, -0.96, 0.88], ["O", 1.55, 0.79, -1.87], ["O", -1.64, 0.83, -1.79], ["O", -0.26, -1.82, -1.83], ["Pb", -2.64, -1.45, -1.27], ["Pb", -0.04, -0.02, -3.37], ["Pb", 2.77, -1.56, -1.15], ["Pb", -2.78, 1.59, 1.11], ["Pb", -0.11, 3.22, -1.19], ["Pb", -0.09, -3.25, 1.14], ["Pb", -0.12, -0.01, 3.52], ["Pb", 2.88, 1.78, 1.06], ["Ti", 2.8, -1.65, 2.13], ["Ti", -0.06, 3.35, 2.1]]}}}, "notes": {"on all the methods": ["Charges from +1 to −1 were calculated, in a supercell of 60 atoms whose images lie 10.0 Å apart. There, at one mean-value k-point, away from Γ, VASP relaxed 37 defect structures with PBEsol, and then, with r²SCAN, the best at each charge that the defect held. A relaxation stops, often at its first step in the second functional, once it is predicted to gain under 4 meV more in the first or 8 meV in the second (16 after its first step), and that gain is counted. One that runs out of steps may have up to 50 meV left. The size correction (after Kumagai and Oba) uses a static permittivity of 30 to 177 by axis. Of the structures in PBEsol, 20 began from random distortions, at charges of +1, 0 and −1. Where PBEsol left other forms near the best there, the lowest few were relaxed in r²SCAN too. Last, four in PBEsol began from the best structure of a nearby charge. That stage found no clearly lower state that is counted. Since the first supercell's size can decide between close structures, two more of them, at charges of +1 and −1, were relaxed in r²SCAN in a larger one too. No clearly lower state came of that.", "Only the nearest neighbours are listed, so longer bonds may be left out.", "Every value leaves out spin–orbit coupling, which in r²SCAN narrows the host's gap by 0.03 eV (1%).", "The host was relaxed with its symmetry kept. On a coarser k-mesh that both codes took, VASP's gap with the supercell's PAW files differs from our DFT code's in HSE06 by −0.056 eV (−1.4%), and in DD-RSH-CAM by +0.013 eV (+0.3%). The conduction-band bottom is set by our DFT code's gap, so depths below it from VASP's cells would change by as much against VASP's own.", "DD-RSH-CAM's share of exact exchange comes from the electronic permittivity in r²SCAN, and wasn't made self-consistent. Fitted to the screening in the random-phase approximation on r²SCAN's bands, its inverse range is 1.40 Å⁻¹.", "The search can still miss a lower structure. In 91 settled defects of a random sample, twelve further random starting structures at each charge that they held lowered the least energy at some Fermi level by over 0.1 eV in 11, in r²SCAN's first supercell. The median of those falls was 0.4 eV (17% of the gap), and the largest 1.9 eV. Counting unstable charges too, 27 of 424 states fell by over 0.1 eV. This record's values include no such further random structures.", "To scale any error here, 0.1 eV is 2.6% of this crystal's gap in HSE06. The tests and other runs of ours that the methods' notes cite mostly used earlier builds of the programs."], "on r²SCAN": ["Aligned by the mean electrostatic potential, HSE06's valence-band top lies 0.43 eV below r²SCAN's, and its conduction-band bottom 0.46 eV above r²SCAN's, whose gap is 2.99 eV with the supercell's settings. Unless it is said below, a deep level stays put while those edges move, so its depth changes by that edge's shift.", "With r²SCAN, VASP also relaxed the states that are stable or nearly so in a larger supercell, of 130 atoms whose images lie 12.8 Å apart, and corrected them likewise. That changed their energies by +0.13 eV at +1, −0.06 eV at 0 and −0.09 eV at −1. The results include those changes, while the structures are the first cell's. Any other charge takes the change of the nearest one that was repeated. Counting from the valence-band top, the first cell alone gave (+1/−1) at 2.23 eV. A still larger cell might move (+1/−1) and the formation energy by up to as much again, either way.", "The level (+1/−1) takes more than one electron at once (negative U), and there the charge 0 lies 0.38 eV higher.", "At a charge of +1, it has 6 O at 1.80 to 1.98 Å, where Zr had 6 O at 2.01 to 2.21 Å. At a charge of −1, it has 3 O at 1.79 to 1.86 Å, where Zr had 6 O at 2.01 to 2.21 Å (of which 3 O are now 2.56 to 2.60 Å away), and lies 0.3 Å off the site.", "These energies put the crystal 31 meV per atom above its competing phases of other formulas, so it is taken as level with them, which narrows the chemical potentials' range or fixes them.", "At a charge of 0 the defect can capture an electron from the conduction-band bottom, which frees 2.14 eV. The atoms then move, by 4.1 amu^½ Å in mass-weighted distance, and give 1.03 eV to phonons, so the emission peaks at 1.11 eV. That relaxation includes its change of −0.15 eV from the first supercell to the larger one in r²SCAN. Of the first supercell's 1.18 eV, 0.33 eV is the correction for the cell's size, mostly for the ions' polarisation beyond it. The motion and its forces are only those within the cell. By the forces that set off that motion, the phonons' mean energy is 73 meV. That makes the band 0.64 eV wide at half its height in the cold, and 0.68 eV at 300 K. The two states' parabolas cross 0.30 eV up, which is the classical barrier to capture without light. Any error in HSE06's gap passes into these energies. This capture is at the level (0/−1), 1.74 eV above the valence-band top and 2.14 eV below the conduction-band bottom. That isn't among the levels above, since the state at a charge of 0 misses being stable by 0.38 eV where it comes nearest. In that state, with one unpaired electron and 32% of the atoms' spin on one As, it has 5 O at 1.75 to 2.38 Å, where Zr had 6 O at 2.01 to 2.21 Å (of which 1 O is now 2.46 Å away). Stiff modes rule the phonons' mean energy, and far softer ones the atoms' motion, so that Huang–Rhys factor can't be trusted. The electron is taken from its band's edge, though by this method it first traps itself in this crystal, by 0.39 eV, which would lower the zero-phonon line by as much. In our tests of an earlier version of this method in GaN, emission peaks were 0.15 to 0.9 eV too low, or 4 to 26% of its gap.", "O₂ is taken as no richer than at 1000 K and 1 bar, and all else is at 0 K. With the Fermi level less than 1.05 eV above the valence-band top, or less than 0.70 eV below the conduction-band bottom, its energy is below zero, so it would form until it had pushed the Fermi level back.", "In such a compound of Pb and Ti, HSE06's gap may be too wide as well as too narrow, and the levels' depths err with it. The edges' error also passes into the formation energies of charged states, and of those with a shallow or localised carrier.", "The chemical potentials rest on energies at 0 K in r²SCAN, by our DFT code, of the elements, the host and any competing phases, each relaxed within its symmetry and searched for lower magnetic states in small cells. Those phases were picked from lists of known and predicted crystals by earlier calculations and learned potentials' estimates, so one may have been missed. Unmeasured cells that seem to be only the host with a little of the guest weren't counted."], "on HSE06": ["Our DFT code then relaxed the perfect cell and three of the defect's structures in HSE06, on the same lattice. The perfect cell's atoms moved by up to 0.04 Å, which gained 0.07 eV, and the defect's structures were given the same moves beforehand. The valence-band top and the gap of 3.92 eV are HSE06's by our DFT code for the crystal's own cell, whose atoms were relaxed likewise, but on a k-mesh and with its symmetry kept. That widened the gap by 0.04 eV.", "At each structure's end our DFT code searched for a lower electronic state, with the net spin free. The atoms were held in that search, so it can miss a state that is lower only once they have moved. For the states that count it found none more than 0.03 eV lower.", "With r²SCAN, VASP also relaxed the states that are stable or nearly so in a larger supercell, of 130 atoms whose images lie 12.8 Å apart, and corrected them likewise. That changed their energies by +0.13 eV at +1, −0.06 eV at 0 and −0.09 eV at −1. HSE06 wasn't run in that cell, and its energies at those charges are given the same changes. A still larger cell might move a level by up to as much again, either way. Any other charge takes the change of the nearest one that was repeated.", "As the Fermi level rises through the gap, the defect's charge goes from +1 to −1. (+1/−1) lies 2.07 eV above the valence-band top and 1.85 eV below the conduction-band bottom. It takes more than one electron at once (negative U), and there the charge 0 lies 0.42 eV higher.", "Counting from the valence-band top, the study from r²SCAN's energies, in HSE06's gap of 3.88 eV on r²SCAN's structure, has (+1/−1) at 2.11 eV.", "At a charge of +1, it has 6 O at 1.78 to 1.99 Å, where Zr had 6 O at 2.00 to 2.23 Å, and lies 0.3 Å off the site. At a charge of −1, it has 3 O at 1.79 to 1.84 Å, where Zr had 6 O at 2.00 to 2.23 Å (of which 3 O are now 2.60 to 2.65 Å away), and lies 0.3 Å off the site.", "The defect's own relaxation in HSE06 gained 0.05 eV at +1, 0.06 eV at 0 and 0.04 eV at −1.", "The following capture's numbers are only for information, and aren't settled, since one of its two states isn't counted as stable. At a charge of 0 the defect can capture an electron from the conduction-band bottom, which frees 2.28 eV. The atoms then move, by 4.3 amu^½ Å in mass-weighted distance, and give 1.05 eV to phonons, so the emission peaks at 1.23 eV. That relaxation includes its change of −0.15 eV from the first supercell to the larger one in r²SCAN. Of the first supercell's 1.20 eV, 0.35 eV is the correction for the cell's size, mostly for the ions' polarisation beyond it. The motion and its forces are only those within the cell. By the forces that set off that motion, the phonons' mean energy is 77 meV, and so the Huang–Rhys factor is 14. That makes the band 0.67 eV wide at half its height in the cold, and 0.71 eV at 300 K. The two states' parabolas cross 0.36 eV up, which is the classical barrier to capture without light. Any error in HSE06's gap passes into these energies. This capture is at the level (0/−1), 1.64 eV above the valence-band top and 2.28 eV below the conduction-band bottom. That isn't among the levels above, since the state at a charge of 0 misses being stable by 0.42 eV where it comes nearest. In that state, with one unpaired electron and 37% of the atoms' spin on one As, it has 4 O at 1.73 to 2.40 Å, where Zr had 6 O at 2.00 to 2.23 Å (of which 2 O are now 2.47 to 2.53 Å away).", "In such a compound of Pb and Ti, HSE06's gap may be too wide as well as too narrow, and the levels' depths err with it."], "on DD-RSH-CAM": ["Our DFT code then relaxed the perfect cell and three of the defect's structures in DD-RSH-CAM, on the same lattice. The perfect cell's atoms moved by up to 0.06 Å, which gained 0.17 eV, and the defect's structures were given the same moves beforehand. The valence-band top and the gap of 4.42 eV are DD-RSH-CAM's by our DFT code for the crystal's own cell, whose atoms were relaxed likewise, but on a k-mesh and with its symmetry kept. That widened the gap by 0.05 eV. DD-RSH-CAM's share of exact exchange falls from 100% at short range to 16% at long range, which is the inverse of the crystal's electronic permittivity, and is half way between at 0.3 Å. Where a band edge is made of d levels whose shell isn't full, DD-RSH-CAM's gap can be far too wide: by 1 to 3 eV in the monoxides from MnO to NiO (Liu et al., 2020, J. Phys.: Condens. Matter 32, 015502). In our tests it is 0.7 eV too wide in TiO₂, whose shell is empty, and in LiCoO₂, whose cobalt has no moment, it is 6.5 eV where HSE06 gives 4.2.", "At each structure's end our DFT code searched for a lower electronic state, with the net spin free. The atoms were held in that search, so it can miss a state that is lower only once they have moved. For the states that count it found none more than 0.03 eV lower.", "With r²SCAN, VASP also relaxed the states that are stable or nearly so in a larger supercell, of 130 atoms whose images lie 12.8 Å apart, and corrected them likewise. That changed their energies by +0.13 eV at +1, −0.06 eV at 0 and −0.09 eV at −1. DD-RSH-CAM wasn't run in that cell, and its energies at those charges are given the same changes. A still larger cell might move a level by up to as much again, either way. Any other charge takes the change of the nearest one that was repeated.", "As the Fermi level rises through the gap, the defect's charge goes from +1 to −1. (+1/−1) lies 2.29 eV above the valence-band top and 2.12 eV below the conduction-band bottom. It takes more than one electron at once (negative U), and there the charge 0 lies 0.40 eV higher.", "Counting from the valence-band top, the study from r²SCAN's energies, in HSE06's gap of 3.9 eV, has (+1/−1) at 2.11 eV. That puts (+1/−1) 1.76 eV below HSE06's conduction-band bottom.", "At a charge of +1, it has 6 O at 1.77 to 2.01 Å, where Zr had 6 O at 1.99 to 2.24 Å, and lies 0.3 Å off the site. At a charge of −1, it has 3 O at 1.77 to 1.81 Å, where Zr had 6 O at 1.99 to 2.24 Å (of which 3 O are now 2.63 to 2.69 Å away), and lies 0.4 Å off the site.", "The defect's own relaxation in DD-RSH-CAM gained 0.12 eV at +1, 0.14 eV at 0 and 0.13 eV at −1.", "The following capture's numbers are only for information, and aren't settled, since one of its two states isn't counted as stable. At a charge of 0 the defect can capture an electron from the conduction-band bottom, which frees 2.52 eV. The atoms then move, by 4.3 amu^½ Å in mass-weighted distance, and give 1.14 eV to phonons, so the emission peaks at 1.38 eV. That relaxation includes its change of −0.15 eV from the first supercell to the larger one in r²SCAN. Of the first supercell's 1.29 eV, 0.36 eV is the correction for the cell's size, mostly for the ions' polarisation beyond it. The motion and its forces are only those within the cell. By the forces that set off that motion, the phonons' mean energy is 79 meV, and so the Huang–Rhys factor is 15. That makes the band 0.70 eV wide at half its height in the cold, and 0.74 eV at 300 K. The two states' parabolas cross 0.42 eV up, which is the classical barrier to capture without light. Any error in DD-RSH-CAM's gap passes into these energies. This capture is at the level (0/−1), 1.89 eV above the valence-band top and 2.52 eV below the conduction-band bottom. That isn't among the levels above, since the state at a charge of 0 misses being stable by 0.40 eV where it comes nearest. In that state, with one unpaired electron and 39% of the atoms' spin on one As, it has 3 O at 1.71 Å, where Zr had 6 O at 1.99 to 2.24 Å (of which 3 O are now 2.46 to 2.59 Å away), and lies 0.3 Å off the site."]}, "run_times": ["HSE06 single point, with a search for lower states, in our DFT code, 2 runs (60 atoms): 97 to 232 s each on 8 vCPUs (AMD EPYC).", "HSE06 relaxation, with a search for lower states, in our DFT code, 4 runs (60 atoms): 218 to 1,172 s each on 8 vCPUs (AMD EPYC, Intel Xeon).", "HSE06 band edges of the host in our DFT code (10 atoms): 26 s on 16 vCPUs (AMD EPYC).", "HSE06 relaxation of the host's own cell in our DFT code (10 atoms): 149 s on 8 vCPUs (Intel Xeon).", "HSE06 band edges of the host in our DFT code (10 atoms): 80 s on 8 vCPUs (Intel Xeon).", "DD-RSH-CAM single point, with a search for lower states, in our DFT code, 2 runs (60 atoms): 149 to 562 s each on 8 vCPUs (AMD EPYC).", "DD-RSH-CAM relaxation, with a search for lower states, in our DFT code, 4 runs (60 atoms): 348 to 2,201 s each on 8 vCPUs (AMD EPYC, Intel Xeon).", "DD-RSH-CAM band edges of the host in our DFT code (10 atoms): 46 s on 16 vCPUs (AMD EPYC).", "DD-RSH-CAM relaxation of the host's own cell in our DFT code (10 atoms): 126 s on 8 vCPUs (AMD EPYC).", "DD-RSH-CAM band edges of the host in our DFT code (10 atoms): 94 s on 8 vCPUs (AMD EPYC).", "HSE06 single point of a reference in our DFT code, 2 runs (2 atoms): 41 to 57 s each on 8 vCPUs (AMD EPYC).", "r²SCAN single point, with a search for lower states, in our DFT code, 3 runs (60 atoms): 34 to 42 s each on 8 vCPUs (AMD EPYC).", "r²SCAN single point of a reference in our DFT code, 2 runs (2 atoms): 6 to 8 s each on 8 vCPUs (AMD EPYC)."]}